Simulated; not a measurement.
{"formula": "Mn", "space_group": "I4/mmm", "property": "magnetic ground state among collinear orders", "method": {"name": "r²SCAN", "program": "dft", "known_error": "On metals of V to Ni other than oxides and halides in our tests, it told rightly whether a magnet has a net moment or is an antiferromagnet in 82 of 96, made strong magnets' net moments 14% too large on average, and gave moments to 13 of 22 that have no magnetic order. Its competing phases and elements may have used any of our builds. Put on one zero, their energies agreed within 0.13 meV per atom in nine of ten, but about one magnetic run in fifty ended in another state."}, "notes": ["The moments are spins alone, and a site's is that within a sphere whose radius is about 0.4 of its atom's shortest bond.", "Plain r²SCAN's moments in the antiferromagnetic metals that we tested were about right where the measured ones are large, but 1 to 2 μB too high where those are about 2 μB or less. Plain r²SCAN also gives moments, small or large, to many metals that have no magnetic order.", "r²SCAN's large moments on Mn made several metals' volumes over 5% too large in our tests."], "caution": "Some of these results are doubtful; see the notes after them.", "values": {"magnetic_order": "antiferromagnetic", "kind_of_order_is_decided_in_this_method": true, "net_moment_μB_per_formula_unit": 0.0, "site_moments_μB": {"Mn": [3.83, -3.83]}, "list_of_orders": [{"order": "the ground state's order (spins opposed in all of the Mn–Mn pairs at 2.69 Å and none at 3.09 Å)", "energy_meV_per_magnetic_atom": -272}, {"order": "spins opposed in half of the Mn–Mn pairs at 2.69 Å and all at 3.09 Å", "energy_meV_per_magnetic_atom": -175}, {"order": "spins opposed in half of the Mn–Mn pairs at 2.69 Å and none at 3.09 Å", "energy_meV_per_magnetic_atom": -169}, {"order": "parallel spins", "energy_meV_per_magnetic_atom": 0}]}, "structure": {"cell": {"a": 3.092, "c": 3.122}, "sites": [["Mn", "2a", 0, 0, 0]], "relaxed_in": "r²SCAN", "starting_structure": "a calculated one from the Alexandria database"}, "ground_state": {"method": "r²SCAN", "program": "dft", "energy_above_hull_meV_per_atom": 0}, "notes_on_the_results": {"notes": ["By their coarse meshes of k-points, the list's energies can be several meV off.", "The crystal's structure is within 0.1 Å of space group Im-3m.", "The crystal's relaxation began in space group Imma with 8 atoms in the primitive cell, and ended within 0.03 Å of the higher symmetry of space group I4/mmm.", "Spins are opposed in all of the Mn–Mn pairs at 2.69 Å and in none at 3.09 Å. The spins form alternating (001) layers, 1.6 Å apart.", "This is the lowest state found from 14 collinear starts. The list's distances and energies, per Mn, are from rougher runs with fewer k-points, on one structure close to the final one. With the two compared states relaxed and with the full k-points, this state lies 80 meV per Mn below the state that parallel spins led to. Some spins of a parallel start turned over by themselves, so there is no relaxed parallel state to compare with."]}}